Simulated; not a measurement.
{"formula": "ZnS", "space_group": "P6_3mc", "property": "point defect", "of": {"defect": "interstitial S"}, "method": {"name": "HSE06 supercell at one k-point, with the atoms held where r²SCAN left them after a search in PBEsol, and corrected for its size", "program": "VASP 6.6.1, with our DFT code for the band gap and the permittivities, and pydefect 0.10.1 for the correction", "known_error": "This sort of defect wasn't checked systematically, but donors' levels deeper than 0.1 eV were 0.3 eV from measured ones on average, and anion vacancies' 0.5 eV."}, "notes": ["Charges from +2 to −2 were calculated, in a supercell of 180 atoms whose images lie 11.4 Å apart. There, at one mean-value k-point, away from Γ, VASP relaxed 20 defect structures with PBEsol, and then, with r²SCAN, the best at each charge that the defect held. A relaxation stops, often at its first step in the second functional, once it is predicted to gain under 4 meV more in the first or 8 meV in the second, and that gain is counted. One that runs out of steps may have up to 50 meV left. The size correction (after Kumagai and Oba) uses a static permittivity of 8.5 to 8.6 by axis.", "VASP then ran HSE06 on six of the defect's structures and on the perfect cell, with the atoms held. Those are the states that were stable in r²SCAN or might become so, and the hybrid hasn't tested any other charge. The valence-band top is the perfect cell's highest level, moved by r²SCAN's step from its k-point to the true top, and the gap of 3.4 eV is HSE06's by our DFT code.", "Only its likeliest places were calculated, so a lower one may have been missed.", "The remaining notes are on the crystal's structure and ground state.", "The gap in r²SCAN is typically 20 to 30% too narrow, by our tests."], "caution": "Some of these results are doubtful; see the notes after them.", "values": {"stable_charges": null, "transition_levels": null}, "structure": {"cell": {"a": 3.811, "c": 31.137}, "sites": [["Zn", "2a", 0, 0, 0], ["Zn", "2a", 0, 0, 0.2002], ["Zn", "2b", "1/3", "2/3", 0.1001], ["Zn", "2b", "1/3", "2/3", 0.4001], ["Zn", "2b", "1/3", "2/3", 0.8001], ["S", "2a", 0, 0, 0.0749], ["S", "2a", 0, 0, 0.2751], ["S", "2b", "1/3", "2/3", 0.1752], ["S", "2b", "1/3", "2/3", 0.475], ["S", "2b", "1/3", "2/3", 0.8751]], "relaxed_in": "r²SCAN", "starting_structure": "a measured one from the Crystallography Open Database"}, "ground_state": {"method": "r²SCAN", "program": "our DFT code", "energy_above_hull_meV_per_atom": 0, "magnetic_order": "none"}, "notes_on_the_results": {"notes": ["Its levels in HSE06 aren't settled, since not every run finished soundly.", "Counting from the valence-band top, the study from r²SCAN's energies, in the same gap, has (+1/0) at 0.69 eV; (0/−2) at 3.24 eV.", "These further numbers aren't settled. By HSE06's own states, at +1, 0, −1 and −2, (+1/0) lies 0.60 eV above the valence-band top, the metastable (−1/−2) lies 0.58 eV below the conduction-band bottom and (0/−2) lies 0.10 eV below the conduction-band bottom.", "Another form of this crystal is 1 meV per atom lower, so this one may be unstable to a distortion that this supercell can't hold."]}, "run_times": {"this_property": ["Our DFT code, r²SCAN single point (20 atoms, 36 k-points): 9 s on 4 vCPUs (AMD EPYC).", "Our DFT code, HSE06 single point (20 atoms, 36 k-points): 36 s on 16 vCPUs (AMD EPYC).", "Our DFT code, r²SCAN single point with band energies (20 atoms, 64 k-points, bands at 4 k-points): 15 s on 4 vCPUs (AMD EPYC).", "Our DFT code, r²SCAN DFPT Γ-point phonons, permittivity and Born charges with their ground state (20 atoms, 49 k-points, further k-points of its own for the field's response): 92 s on 16 vCPUs (AMD EPYC).", "pydefect, finite-size charge corrections, 32 runs: 2 to 39 s each on 4 vCPUs, summing to 3.2 min.", "Its runs, timed or not, include those on the perfect crystal, and the semilocal search for the defect's structures."]}}